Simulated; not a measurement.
{"formula": "Ag2BiCl5", "space_group": "C2/c", "property": "spin–orbit splittings at the band edges", "method": {"name": "r²SCAN with spin–orbit coupling", "program": "dft", "known_error": "In our tests on 11 semiconductors with no atom heavier than tellurium, r²SCAN's split-off energies were typically 5% under the measured ones (in Carrier and Wei, arXiv:cond-mat/0403409), while its gaps are usually too narrow, and its spin splittings have had only one test against measurement (Sakano et al., arXiv:1205.3005)."}, "notes": ["The bands, and so the gap, were made self-consistent with spin–orbit coupling, with no atom moved.", "The crystal has an inversion, which with time reversal keeps every level twofold, so no band's spins are split.", "Coordinates of k are in the reciprocal axes of the conventional cell.", "The remaining notes are on the crystal's structure and ground state.", "r²SCAN+rVV10 puts Cu's and Ag's filled d levels too high, so such a compound's gap is typically 1 to 2 eV too narrow, and can close.", "With spin–orbit coupling a gap in r²SCAN+rVV10 is usually too narrow, so it needn't be nearer the real one than the gap without."], "structure": {"cell": {"a": 12.66, "b": 7.077, "c": 9.706, "beta": 108.8}, "sites": [["Ag", "8f", 0.1231, 0.4771, 0.1912], ["Bi", "4a", 0, 0, 0], ["Cl", "4e", 0, 0.8116, 0.25], ["Cl", "8f", 0.0921, 0.3266, 0.4436], ["Cl", "8f", 0.2017, 0.1482, 0.1389]], "relaxed_in": "r²SCAN+rVV10", "starting_structure": "a calculated one from the Alexandria database"}, "values": {"r²SCAN_gap_without_the_coupling_eV": 2.42, "r²SCAN_gap_with_the_coupling_eV": 1.7, "valence_top_at": "zone-boundary point k = (1, 0, 0)", "conduction_bottom_at": "zone-boundary point k = (0.5, 0.5, 0)", "valence_spin_splitting_meV": 0, "valence_spin_splitting_coefficient_α_eV_Å": 0, "conduction_spin_splitting_meV": 0, "conduction_spin_splitting_coefficient_α_eV_Å": 0}, "ground_state": {"method": "r²SCAN+rVV10", "program": "dft", "energy_above_hull_meV_per_atom": 24, "magnetic_order": "none"}, "notes_on_the_results": {"notes": ["Without the coupling, neither edge is a threefold level that lies clear of the other bands, so no split-off energy is given."]}, "run_times": {"this_property": ["r²SCAN single point (16 atoms, 30 k-points): 28 s on 4 vCPUs (Intel Xeon).", "r²SCAN single point (16 atoms, 98 k-points): 10 s on 16 vCPUs (Intel Xeon).", "r²SCAN single point with band energies, 2 runs (16 atoms, 30 k-points): 8 s (bands at 29 k-points) and 12 s (bands at 74 k-points) on 16 vCPUs (Intel Xeon).", "r²SCAN+SOC single point with band energies (16 atoms, 30 k-points, with a search for the band edges over many further k-points): 33 s on 16 vCPUs (Intel Xeon).", "Together these used 19 vCPU-minutes."]}}